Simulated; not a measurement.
{"formula": "Mn2ZnAs2", "space_group": "P-3m1", "property": "relaxed structure and ground state", "method": {"name": "optB88-vdW", "program": "VASP 6.6.1", "in_general": "The crystal is relaxed with density functional theory in VASP, a plane-wave PAW code, using optB88-vdW, a nonlocal van der Waals functional, with spin. DFT starts from a learned potential's guess (PET-MAD or PET-OMat) where that lies near the starting structure, and from the starting structure too where the guess goes far. A few collinear magnetic orders are tried wherever a moment survives, and the relaxation keeps the starting symmetry unless such an order lowers it. All this is at 0 K, for perfectly ordered crystals, without zero-point energy, spin–orbit coupling or a Hubbard U. VASP gives the energies, forces and stresses, and our own optimiser moves the atoms and the cell, with the stress corrected for the finite cutoff.", "caveats": ["This functional's exchange is a GGA's, which makes a magnetic insulator's gap far too narrow, or closes it. In our test rev-vdW-DF2 gave NiCl₂ 1.0 eV, where HSE06 gave 4.2.", "This follows a structure of 1991, with all the Zn in octahedra. The real crystal may have Zn and Mn mixed."]}, "notes": ["This functional's exchange is a GGA's, which makes a magnetic insulator's gap far too narrow, or closes it. In our test rev-vdW-DF2 gave NiCl₂ 1.0 eV, where HSE06 gave 4.2."], "values": {"volume_Å3_per_atom": 18.0, "density_g_per_cm3": 6.0, "formation_energy_eV_per_atom": 0.013, "band_gap_eV": 0.0, "magnetic_order": "antiferromagnetic", "net_spin_moment_μB_per_formula_unit": 0.0, "largest_atomic_spin_moment_μB": 3.22}, "structure": {"cell": {"a": 3.945, "c": 6.679}, "sites": [["Mn", "2d", "1/3", "2/3", 0.3978], ["Zn", "1a", 0, 0, 0], ["As", "2d", "1/3", "2/3", 0.7643]], "relaxed_in": "optB88-vdW", "starting_structure": "a calculated one from the Materials Project", "before_relaxation": {"space_group": "P-3m1", "cell": {"a": 3.958, "c": 6.418}, "sites": [["Mn", "2d", "1/3", "2/3", 0.3775], ["Zn", "1a", 0, 0, 0], ["As", "2d", "1/3", "2/3", 0.7563]]}}, "notes_on_the_results": {"notes": ["Relaxed Mn₂ZnAs₂: space group P-3m1, 5 atoms in the primitive cell, 18.00 Å³ per atom, 6.00 g/cm³", "Neighbours: Mn has 4 As (1 at 2.45 and 3 at 2.52 Å) and 3 Mn at 2.66 Å [MnAs₄ tetrahedron, angles 103 to 115°]. Zn has 6 As at 2.77 Å [ZnAs₆ octahedron]. As has 4 Mn (1 at 2.45 and 3 at 2.52 Å) and 3 Zn at 2.77 Å. The shortest Mn–Zn distance is 3.50 Å and Zn–Zn 3.95 Å.", "Formation energy: 0.013 eV per atom, from antiferromagnetic γ-Mn (space group I4/mmm, not its usual form), hcp Zn (space group P6_3/mmc) and grey As (space group R-3m).", "Magnetism: antiferromagnetic, with no net moment. Spins are opposed in all of the Mn–Mn pairs at 2.66 Å. The spins form (001) layers 1.4 to 5.3 Å apart, two up and two down. The moments within atomic spheres, whose radii are about 0.4 of each atom's shortest bond and so grow with it, are Mn ±3.22, Zn ±0.07 μB.", "This is the lowest state found from 21 collinear starts. On one structure close to the final one, rougher runs with fewer k-points give the states these energies in meV per Mn, by the share of Mn–Mn pairs that are opposed: this order (all at 2.66 Å and none at 5.78 Å), −250; all at 2.66 Å and all at 5.78 Å, −248; 2/3 at 2.66 Å and 2/3 at 5.78 Å, −147; 1/3 at 2.66 Å and 1/3 at 5.78 Å, −71; parallel, 0. With each relaxed and with the full k-points, this state lies 176 meV per Mn below parallel spins. The list leaves out further states, from −25 up.", "Band gap (optB88-vdW): none, so it is a metal. The density of states at the Fermi level, averaged over about 0.1 eV, is 0.45 per eV per atom."]}, "run_times": {"this_calculation": ["The learned potential PET-OMat, first guess at the structure, which DFT may not use (5 atoms): 8 s on 4 vCPUs (AMD EPYC).", "VASP, optB88-vdW single point, 29 runs: from 33 s (5 atoms, 75 k-points, spin-polarised, light settings) to 3.7 min (10 atoms, 144 k-points, spin-polarised, light settings) on 16 vCPUs, summing to 55 min.", "The learned potential PET-OMat, finite-difference Hessian to precondition DFT's relaxation, 5 runs: from 9 s (5 atoms) to 14 s (10 atoms) on 4 vCPUs (AMD EPYC), summing to 58 s.", "VASP, optB88-vdW relaxation, 5 runs (spin-polarised): from 4.5 min (5 atoms, 288 k-points, 5 steps) to 9.7 min (10 atoms, 144 k-points, 6 steps) on 16 vCPUs, summing to 28 min.", "VASP, optB88-vdW single point with band energies (10 atoms, 300 k-points, bands at 95 k-points, spin-polarised): 6.8 min on 16 vCPUs (Intel Xeon).", "Together these used 24 vCPU-hours."]}}